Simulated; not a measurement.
{"formula": "Al8C3N4", "space_group": "R-3m", "property": "Seebeck coefficient against doping and temperature", "of": {"carriers": "holes"}, "method": {"name": "Boltzmann equation at a constant relaxation time, on HSE06's bands with spin–orbit coupling, as our own script fitted them to its levels and r²SCAN's", "program": "The DFT code and BoltzTraP2 26.3.1", "known_error": "In our tests on five undoped semimetals at 300 K, it had the wrong sign in two, and missed the measured coefficients by 8 to 79 μV/K, while it gave another, Fe₂VAl, a false gap of about 1 eV. In later tests with the DFT code on ScAs and WSi₂, whose bands overlap by over 1 eV, it had the right signs, and missed their small coefficients by up to 7 μV/K. Our only test on a doped crystal whose bands overlap by over 0.1 eV in r²SCAN was Cu₃SbSe₄, which is really a semiconductor, and there it missed measured coefficients by up to 370 μV/K. Our checks add no k-points between the lines that a note describes, so a value can occasionally be off by several times what they show, above all where many bands cross near an edge, as in a supercell."}, "notes": ["Each mass is that of one parabolic band with as many holes and the same conductivity or Seebeck coefficient. Those are of the holes alone, and count the undoped crystal's own among them.", "While one sign of carrier conducts, the coefficient depends on how the relaxation time changes with energy, and not on its length. The second set of values has scattering in proportion to the density of states, which in doped crystals missed measurements by more, nearly always falling short, and sometimes had the wrong sign. Among undoped semimetals it had the measured sign in CoSi, NbP, NbAs, TaAs and ScAs, but on r²SCAN's bands not in Fe₂VAl.", "Doping only moves the Fermi level in the static crystal's bands, which is crude at 10²¹ per cm³. Phonon drag and polarons are left out, and whether the crystal can be so doped or so heated isn't calculated."], "caution": "Some of these results are doubtful; see the notes after them.", "structure": {"cell": {"a": 3.213, "c": 55.348}, "sites": [["Al", "6c", 0, 0, 0.0627], ["Al", "6c", 0, 0, 0.1501], ["Al", "6c", 0, 0, 0.2252], ["Al", "6c", 0, 0, 0.3158], ["C", "3a", 0, 0, 0], ["C", "6c", 0, 0, 0.1901], ["N", "6c", 0, 0, 0.0958], ["N", "6c", 0, 0, 0.2826]], "relaxed_in": "r²SCAN", "starting_structure": "a measured one from the Crystallography Open Database"}, "values": {"net_doping_per_cm3": [1e+18, 1e+19, 1e+20, 1e+21], "seebeck_coefficient_microvolt_per_K": {"300 K": [-4, -4, -4, -5], "600 K": [-10, -10, -9, -6], "900 K": [-16, -16, -15, -4]}, "seebeck_coefficient_with_scattering_by_density_of_states_microvolt_per_K": {"300 K": [-8, -8, -6, -4], "600 K": [-46, -45, -40, -3], "900 K": [-67, -66, -62, -14]}, "seebeck_coefficient_by_axis_microvolt_per_K": {"a": {"300 K": [-4, -4, -4, -5], "600 K": [-10, -10, -9, -6], "900 K": [-16, -16, -15, -4]}, "c": {"300 K": [null, null, null, null], "600 K": [null, null, null, null], "900 K": [null, null, null, null]}}, "conductivity_over_relaxation_time_1e18_per_ohm_m_s": {"300 K": [47, 47, 47, 43], "600 K": [47, 47, 47, 43], "900 K": [48, 48, 48, 44]}, "conductivity_over_relaxation_time_by_axis_1e18_per_ohm_m_s": {"a": {"300 K": [70, 70, 70, 65], "600 K": [71, 71, 70, 65], "900 K": [72, 72, 71, 67]}, "c": {"300 K": [null, null, null, null], "600 K": [null, null, null, null], "900 K": [null, null, null, null]}}, "undoped_seebeck_coefficient_microvolt_per_K": {"300 K": -4, "600 K": -10, "900 K": -16}, "undoped_seebeck_coefficient_with_scattering_by_density_of_states_microvolt_per_K": {"300 K": -8, "600 K": -46, "900 K": -67}, "undoped_seebeck_coefficient_by_axis_microvolt_per_K": {"a": {"300 K": -4, "600 K": -10, "900 K": -16}, "c": {"300 K": null, "600 K": null, "900 K": null}}, "undoped_conductivity_over_relaxation_time_1e18_per_ohm_m_s": {"300 K": 47, "600 K": 47, "900 K": 48}, "undoped_conductivity_over_relaxation_time_by_axis_1e18_per_ohm_m_s": {"a": {"300 K": 70, "600 K": 71, "900 K": 72}, "c": {"300 K": null, "600 K": null, "900 K": null}}, "undoped_carriers_of_each_sign_per_cm3": {"300 K": 6.3e+20, "600 K": 6.3e+20, "900 K": 6.6e+20}, "fermi_level_below_the_valence_band_top_eV": {"300 K": [0.13, 0.13, 0.15, 0.28], "600 K": [0.13, 0.13, 0.15, 0.28], "900 K": [0.13, 0.13, 0.14, 0.28]}, "conductivity_mass_in_electron_masses": {"300 K": [1.5, 1.5, 1.5, 1.4], "600 K": [1.5, 1.5, 1.5, 1.4], "900 K": [1.5, 1.5, 1.5, 1.4]}, "seebeck_mass_in_electron_masses": {"300 K": [1.4, 1.4, 1.4, 1.1], "600 K": [1.3, 1.3, 1.3, 1.1], "900 K": [1.3, 1.2, 1.2, 1.1]}, "overlap_of_these_bands_eV": 0.42}, "ground_state": {"method": "r²SCAN", "program": "dft", "energy_above_hull_meV_per_atom": 116, "magnetic_order": "none"}, "notes_on_the_results": {"notes": ["The bands are r²SCAN's, corrected by a fit to HSE06's own levels at 49 k-points. Near the edges the fit misses a point that is left out of it by about 1 meV, on average.", "The bands have an overlap of 0.42 eV, against an overlap of 0.69 eV in r²SCAN with spin–orbit coupling. A narrow gap or an overlap can change much with the method, and these results with it.", "The sums count the calculated bands' states within 1.2 eV of the band edges, with BoltzTraP2's limit on the Fermi function's argument (fd._FD_XMAX) set to 60. For the second set, our script finds the mean squared velocity at each energy in bins of 0.005 meV, on up to eight randomly shifted k-meshes.", "BoltzTraP2 interpolated the bands from 2,153 k-points that symmetry leaves distinct, and misses further points in and around the overlap by about 1 meV. The crystal's lattice planes lie up to 18.4 Å apart, so each k-point near a band edge was put on a line of 16 across the zone, at right angles to those planes. As a check, the sums were repeated with lines of half as many, and with a Fourier series that is smoother from one line to the next, and on a coarser mesh of the interpolated bands, each time with other random shifts. That changes the given tables of Seebeck coefficients and conductivities by 1% or less, with a coefficient's size taken as at least 86 μV/K and at most 500. The values along an axis are null wherever it conducts under 2% as well as the best, since the fit's errors of a few meV can exceed the bands' own dispersion along it.", "If the real crystal has a gap, even HSE06 may leave it too narrow or closed, since the structure was relaxed without one, which can move the bonds that set it.", "The undoped crystal's own electrons and holes change the coefficient by 10 μV/K or more up to 10²¹ per cm³ at 300 K, up to 10²¹ at 600 K and up to 10²¹ at 900 K, and the second set's often at heavier doping and lower temperature too. Those values, of which some even have their sign reversed, hang on the overlap, and on giving electrons and holes the same relaxation time.", "The undoped values hang on the overlap, and the coefficient above all on the assumption that electrons and holes have the same relaxation time.", "The values without an axis are for grains of all orientations side by side. It can conduct under 5% as well along c as it does at best, so the coefficient there is of little use, and a few carriers of the other sign can set it.", "No doping that was calculated gives the coefficient the carriers' own sign, so they have no power factor."]}, "run_times": {"this_property": ["r²SCAN+SOC single point with band energies, 15 runs (15 atoms, 338 k-points): from 7 s (bands at 8 k-points) to 65 s (bands at 218 k-points) on 16 vCPUs, summing to 7.5 min.", "Gaussian-process model of a hybrid's correction to the bands, 3 runs: 1 to 2 s each on 4 vCPUs (AMD EPYC), summing to 5 s.", "HSE06+SOC single point with band energies, 2 runs (15 atoms, 49 k-points, light settings): 5.8 min (bands at 18 k-points) and 7.1 min (bands at 23 k-points) on 16 vCPUs (AMD EPYC).", "BoltzTraP2, band interpolation and Boltzmann transport, 4 runs (15 atoms, 5 bands): from 13 s (1,089 irreducible k-points) to 2.1 min (2,153 irreducible k-points) on 4 vCPUs (AMD EPYC), summing to 5.3 min.", "Together these used 5.8 vCPU-hours."]}}